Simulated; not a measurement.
{"formula": "LaGdO3", "space_group": "Pnma", "property": "shifts of the vibrations at Γ with pressure", "method": {"name": "harmonic modes at Γ, from force constants by displacements in r²SCAN, in cells with 2% less and more volume, with the shape and atoms relaxed, in the same magnetic order", "program": "The DFT code, with our own scripts for the modes and their slopes", "known_error": "We haven't tested a magnet's slopes against measurement, but in 14 insulators without moments, half of 62 measured slopes, all under 10 cm⁻¹ per GPa, were met within 0.4."}, "notes": ["A Grüneisen parameter is −d ln ν/d ln V, and a slope is that times the frequency over the bulk modulus, both at zero pressure and 0 K.", "A line whose frequency is imaginary or zero is given no shift.", "In our tests, two codes' Grüneisen parameters differed by up to 0.15 for lines above 170 cm⁻¹, and mostly by up to 0.4 for those from 90 to 150, and none under 90 was compared. For a line near 90 cm⁻¹ that pressure softens fast, they were −5.9 and −4.4.", "Polar modes are taken at their transverse frequencies.", "A negative frequency is an imaginary one.", "Wavevectors q are in the reciprocal axes of the conventional cell.", "The remaining notes are on the crystal's structure and ground state.", "The gap in r²SCAN is typically 20 to 30% too narrow, by our tests.", "r²SCAN can choose the wrong magnetic order, or give one to a crystal that really has none."], "caution": "Some of these results are doubtful; see the notes after them.", "values": {"highest_mode_slope_cm-1_per_GPa": 4.8, "highest_mode_gruneisen_parameter": 1.1, "least_gruneisen_parameter_of_modes_from_50_cm-1": -4.5, "modes": [{"frequency_cm-1": -14, "symmetry": "B2u", "allowed_in": "infrared", "gruneisen_parameter": null, "slope_cm-1_per_GPa": null, "kinetic_energy_and_motion": "O 72%; stretches La–O"}, {"frequency_cm-1": 53, "symmetry": "Au", "allowed_in": "neither Raman nor infrared", "gruneisen_parameter": -4.5, "slope_cm-1_per_GPa": -1.8, "kinetic_energy_and_motion": "O 57%, Gd 31%"}, {"frequency_cm-1": 57, "symmetry": "B3u", "allowed_in": "infrared", "gruneisen_parameter": 2.5, "slope_cm-1_per_GPa": 1.1, "kinetic_energy_and_motion": "La 50%, Gd 35%"}, {"frequency_cm-1": 75, "symmetry": "B1u", "allowed_in": "infrared", "gruneisen_parameter": 2.6, "slope_cm-1_per_GPa": 1.4, "kinetic_energy_and_motion": "La 58%, Gd 33%"}, {"frequency_cm-1": 75, "symmetry": "B3g", "allowed_in": "Raman", "gruneisen_parameter": 3.8, "slope_cm-1_per_GPa": 2.1, "kinetic_energy_and_motion": "La 74%, O 26%"}, {"frequency_cm-1": 86, "symmetry": "B1g", "allowed_in": "Raman", "gruneisen_parameter": -0.1, "slope_cm-1_per_GPa": 0.0, "kinetic_energy_and_motion": "O 55%, La 45%"}, {"frequency_cm-1": 93, "symmetry": "Ag", "allowed_in": "Raman", "gruneisen_parameter": 2.9, "slope_cm-1_per_GPa": 2.0, "kinetic_energy_and_motion": "La 73%, O 27%; stretches La–O"}, {"frequency_cm-1": 101, "symmetry": "Au", "allowed_in": "neither Raman nor infrared", "gruneisen_parameter": 0.5, "slope_cm-1_per_GPa": 0.4, "kinetic_energy_and_motion": "Gd 80%, La 17%"}, {"frequency_cm-1": 106, "symmetry": "B2u", "allowed_in": "infrared", "gruneisen_parameter": -0.1, "slope_cm-1_per_GPa": -0.1, "kinetic_energy_and_motion": "Gd 80%"}, {"frequency_cm-1": 110, "symmetry": "B2g", "allowed_in": "Raman", "gruneisen_parameter": 1.2, "slope_cm-1_per_GPa": 1.0, "kinetic_energy_and_motion": "La 98%"}, {"frequency_cm-1": 110, "symmetry": "Ag", "allowed_in": "Raman", "gruneisen_parameter": 1.4, "slope_cm-1_per_GPa": 1.1, "kinetic_energy_and_motion": "La 81%, O 19%"}, {"frequency_cm-1": 113, "symmetry": "Au", "allowed_in": "neither Raman nor infrared", "gruneisen_parameter": 1.0, "slope_cm-1_per_GPa": 0.8, "kinetic_energy_and_motion": "La 66%, O 18%, Gd 16%"}, {"frequency_cm-1": 116, "symmetry": "B1u", "allowed_in": "infrared", "gruneisen_parameter": 1.1, "slope_cm-1_per_GPa": 1.0, "kinetic_energy_and_motion": "O 36%, Gd 33%, La 31%; stretches La–O"}, {"frequency_cm-1": 128, "symmetry": "B3u", "allowed_in": "infrared", "gruneisen_parameter": 2.2, "slope_cm-1_per_GPa": 2.0, "kinetic_energy_and_motion": "Gd 42%, O 31%, La 26%"}, {"frequency_cm-1": 133, "symmetry": "Au", "allowed_in": "neither Raman nor infrared", "gruneisen_parameter": -0.6, "slope_cm-1_per_GPa": -0.5, "kinetic_energy_and_motion": "Gd 67%, O 31%"}, {"frequency_cm-1": 142, "symmetry": "B3u", "allowed_in": "infrared", "gruneisen_parameter": 1.3, "slope_cm-1_per_GPa": 1.3, "kinetic_energy_and_motion": "Gd 66%, La 29%"}, {"frequency_cm-1": 145, "symmetry": "B2g", "allowed_in": "Raman", "gruneisen_parameter": 2.0, "slope_cm-1_per_GPa": 2.1, "kinetic_energy_and_motion": "La 96%"}, {"frequency_cm-1": 148, "symmetry": "B2u", "allowed_in": "infrared", "gruneisen_parameter": 1.4, "slope_cm-1_per_GPa": 1.5, "kinetic_energy_and_motion": "Gd 76%, O 15%"}, {"frequency_cm-1": 149, "symmetry": "B1u", "allowed_in": "infrared", "gruneisen_parameter": 2.1, "slope_cm-1_per_GPa": 2.3, "kinetic_energy_and_motion": "Gd 89%"}, {"frequency_cm-1": 161, "symmetry": "B1g", "allowed_in": "Raman", "gruneisen_parameter": 1.1, "slope_cm-1_per_GPa": 1.3, "kinetic_energy_and_motion": "O 55%, La 45%; stretches La–O"}, {"frequency_cm-1": 172, "symmetry": "Au", "allowed_in": "neither Raman nor infrared", "gruneisen_parameter": 0.88, "slope_cm-1_per_GPa": 1.1, "kinetic_energy_and_motion": "Gd 95%"}, {"frequency_cm-1": 184, "symmetry": "B1u", "allowed_in": "infrared", "gruneisen_parameter": 0.13, "slope_cm-1_per_GPa": 0.2, "kinetic_energy_and_motion": "Gd 42%, O 42%, La 16%"}, {"frequency_cm-1": 188, "symmetry": "B3u", "allowed_in": "infrared", "gruneisen_parameter": 1.04, "slope_cm-1_per_GPa": 1.4, "kinetic_energy_and_motion": "Gd 51%, O 39%"}, {"frequency_cm-1": 194, "symmetry": "B2u", "allowed_in": "infrared", "gruneisen_parameter": 0.61, "slope_cm-1_per_GPa": 0.9, "kinetic_energy_and_motion": "Gd 76%, La 17%"}, {"frequency_cm-1": 205, "symmetry": "Ag", "allowed_in": "Raman", "gruneisen_parameter": 1.05, "slope_cm-1_per_GPa": 1.6, "kinetic_energy_and_motion": "O 57%, La 43%; stretches La–O"}, {"frequency_cm-1": 206, "symmetry": "B3u", "allowed_in": "infrared", "gruneisen_parameter": 1.59, "slope_cm-1_per_GPa": 2.4, "kinetic_energy_and_motion": "O 81%; stretches La–O"}, {"frequency_cm-1": 219, "symmetry": "B1u", "allowed_in": "infrared", "gruneisen_parameter": 1.65, "slope_cm-1_per_GPa": 2.7, "kinetic_energy_and_motion": "Gd 43%, La 41%, O 16%"}, {"frequency_cm-1": 236, "symmetry": "B3g", "allowed_in": "Raman", "gruneisen_parameter": 0.04, "slope_cm-1_per_GPa": 0.1, "kinetic_energy_and_motion": "O 74%, La 26%"}, {"frequency_cm-1": 242, "symmetry": "B3u", "allowed_in": "infrared", "gruneisen_parameter": 0.97, "slope_cm-1_per_GPa": 1.7, "kinetic_energy_and_motion": "Gd 36%, La 34%, O 30%"}, {"frequency_cm-1": 243, "symmetry": "B2g", "allowed_in": "Raman", "gruneisen_parameter": 0.8, "slope_cm-1_per_GPa": 1.4, "kinetic_energy_and_motion": "O 96%; stretches La–O"}, {"frequency_cm-1": 247, "symmetry": "Ag", "allowed_in": "Raman", "gruneisen_parameter": 1.66, "slope_cm-1_per_GPa": 3.0, "kinetic_energy_and_motion": "O 98%; stretches La–O"}, {"frequency_cm-1": 286, "symmetry": "Au", "allowed_in": "neither Raman nor infrared", "gruneisen_parameter": 2.12, "slope_cm-1_per_GPa": 4.4, "kinetic_energy_and_motion": "O 93%; stretches La–O and Gd–O"}, {"frequency_cm-1": 287, "symmetry": "B1u", "allowed_in": "infrared", "gruneisen_parameter": 0.52, "slope_cm-1_per_GPa": 1.1, "kinetic_energy_and_motion": "O 91%"}, {"frequency_cm-1": 291, "symmetry": "B2u", "allowed_in": "infrared", "gruneisen_parameter": 2.42, "slope_cm-1_per_GPa": 5.2, "kinetic_energy_and_motion": "O 91%; stretches La–O and Gd–O"}, {"frequency_cm-1": 302, "symmetry": "B2g", "allowed_in": "Raman", "gruneisen_parameter": 1.15, "slope_cm-1_per_GPa": 2.5, "kinetic_energy_and_motion": "O 99%"}, {"frequency_cm-1": 316, "symmetry": "B1u", "allowed_in": "infrared", "gruneisen_parameter": 1.42, "slope_cm-1_per_GPa": 3.3, "kinetic_energy_and_motion": "O 92%; stretches La–O"}, {"frequency_cm-1": 321, "symmetry": "B3u", "allowed_in": "infrared", "gruneisen_parameter": 1.47, "slope_cm-1_per_GPa": 3.5, "kinetic_energy_and_motion": "O 94%; stretches La–O"}, {"frequency_cm-1": 335, "symmetry": "B1g", "allowed_in": "Raman", "gruneisen_parameter": 2.12, "slope_cm-1_per_GPa": 5.2, "kinetic_energy_and_motion": "O 94%; stretches La–O and Gd–O"}, {"frequency_cm-1": 343, "symmetry": "Au", "allowed_in": "neither Raman nor infrared", "gruneisen_parameter": 3.12, "slope_cm-1_per_GPa": 7.9, "kinetic_energy_and_motion": "O 97%; stretches Gd–O"}, {"frequency_cm-1": 353, "symmetry": "Ag", "allowed_in": "Raman", "gruneisen_parameter": 1.42, "slope_cm-1_per_GPa": 3.7, "kinetic_energy_and_motion": "O 100%; stretches La–O"}, {"frequency_cm-1": 368, "symmetry": "B3g", "allowed_in": "Raman", "gruneisen_parameter": 1.38, "slope_cm-1_per_GPa": 3.7, "kinetic_energy_and_motion": "O 100%; stretches La–O"}, {"frequency_cm-1": 368, "symmetry": "B2g", "allowed_in": "Raman", "gruneisen_parameter": 1.16, "slope_cm-1_per_GPa": 3.1, "kinetic_energy_and_motion": "O 99%; stretches La–O"}, {"frequency_cm-1": 372, "symmetry": "B2u", "allowed_in": "infrared", "gruneisen_parameter": 2.4, "slope_cm-1_per_GPa": 6.5, "kinetic_energy_and_motion": "O 99%; stretches Gd–O"}, {"frequency_cm-1": 390, "symmetry": "B2u", "allowed_in": "infrared", "gruneisen_parameter": 1.94, "slope_cm-1_per_GPa": 5.5, "kinetic_energy_and_motion": "O 96%; stretches Gd–O"}, {"frequency_cm-1": 402, "symmetry": "B3u", "allowed_in": "infrared", "gruneisen_parameter": 1.79, "slope_cm-1_per_GPa": 5.3, "kinetic_energy_and_motion": "O 97%; stretches Gd–O"}, {"frequency_cm-1": 412, "symmetry": "Ag", "allowed_in": "Raman", "gruneisen_parameter": 0.92, "slope_cm-1_per_GPa": 2.8, "kinetic_energy_and_motion": "O 99%; stretches La–O"}, {"frequency_cm-1": 413, "symmetry": "Au", "allowed_in": "neither Raman nor infrared", "gruneisen_parameter": 1.64, "slope_cm-1_per_GPa": 5.0, "kinetic_energy_and_motion": "O 98%; stretches Gd–O"}, {"frequency_cm-1": 414, "symmetry": "B3g", "allowed_in": "Raman", "gruneisen_parameter": 2.57, "slope_cm-1_per_GPa": 7.8, "kinetic_energy_and_motion": "O 100%; stretches Gd–O"}, {"frequency_cm-1": 415, "symmetry": "B1u", "allowed_in": "infrared", "gruneisen_parameter": 1.39, "slope_cm-1_per_GPa": 4.2, "kinetic_energy_and_motion": "O 99%; stretches Gd–O"}, {"frequency_cm-1": 454, "symmetry": "B1g", "allowed_in": "Raman", "gruneisen_parameter": 1.73, "slope_cm-1_per_GPa": 5.8, "kinetic_energy_and_motion": "O 100%; stretches Gd–O"}, {"frequency_cm-1": 463, "symmetry": "Ag", "allowed_in": "Raman", "gruneisen_parameter": 1.67, "slope_cm-1_per_GPa": 5.7, "kinetic_energy_and_motion": "O 100%; stretches Gd–O"}, {"frequency_cm-1": 468, "symmetry": "B3u", "allowed_in": "infrared", "gruneisen_parameter": 0.87, "slope_cm-1_per_GPa": 3.0, "kinetic_energy_and_motion": "O 94%; stretches La–O"}, {"frequency_cm-1": 476, "symmetry": "B1u", "allowed_in": "infrared", "gruneisen_parameter": 1.09, "slope_cm-1_per_GPa": 3.8, "kinetic_energy_and_motion": "O 98%; stretches La–O"}, {"frequency_cm-1": 491, "symmetry": "B2g", "allowed_in": "Raman", "gruneisen_parameter": 0.95, "slope_cm-1_per_GPa": 3.4, "kinetic_energy_and_motion": "O 100%; stretches La–O"}, {"frequency_cm-1": 535, "symmetry": "B1g", "allowed_in": "Raman", "gruneisen_parameter": 1.57, "slope_cm-1_per_GPa": 6.2, "kinetic_energy_and_motion": "O 96%; stretches Gd–O"}, {"frequency_cm-1": 594, "symmetry": "B3g", "allowed_in": "Raman", "gruneisen_parameter": 1.25, "slope_cm-1_per_GPa": 5.5, "kinetic_energy_and_motion": "O 100%; stretches Gd–O"}, {"frequency_cm-1": 597, "symmetry": "B2g", "allowed_in": "Raman", "gruneisen_parameter": 1.1, "slope_cm-1_per_GPa": 4.8, "kinetic_energy_and_motion": "O 100%; stretches Gd–O"}], "bulk_modulus_GPa": 136, "percent_change_of_axes_for_1_percent_of_volume": {"a": 0.23, "b": 0.51, "c": 0.26}}, "structure": {"cell": {"a": 6.151, "b": 8.641, "c": 5.938}, "sites": [["La", "4c", 0.0491, 0.25, 0.484], ["Gd", "4a", 0, 0, 0], ["O", "4c", 0.4336, 0.25, 0.6365], ["O", "8d", 0.1914, 0.5727, 0.6894]], "relaxed_in": "r²SCAN", "starting_structure": "a guess, made by putting other elements into another crystal's structure, and relaxing or resizing it with learned potentials"}, "ground_state": {"method": "r²SCAN", "program": "dft", "energy_above_hull_meV_per_atom": 36, "magnetic_order": "antiferromagnetic", "kind_of_order_is_decided_in_this_method": false}, "notes_on_the_results": {"notes": ["Those differ slightly, which adds to the error of any difference between the runs, and can by itself fail a check.", "The lowest frequency is too near zero to tell whether the crystal would distort, since for such a vibration a real one under 51 cm⁻¹ can't be told from an imaginary one.", "Its harmonic spectrum, by frozen waves, has a mode of 45i cm⁻¹ at q = (1/2, 0, 1/2), so the crystal may distort at 0 K, and all of this is for the undistorted structure.", "The remaining notes are on the crystal's structure and ground state.", "Another structure of this formula, one built by analogy with a form of GdErO₃, in space group C2, lies 19 meV per atom below the crystal.", "The magnetic order is undecided, since the lowest states are too close to rank with confidence.", "The gap depends on the order: in r²SCAN and on the same k-points, another state, with a net moment of 3.5 μB per formula unit, has a gap that is 0.27 eV narrower."]}, "run_times": {"this_property": ["r²SCAN relaxation in a fixed cell, 6 runs (20 atoms, 144 k-points, spin-polarised): from 35 s (1 step) to 95 s (5 steps) on 16 vCPUs (AMD EPYC), summing to 7.1 min.", "r²SCAN finite-difference Γ-point phonons with their ground state, 2 runs (20 atoms, 36 k-points, spin-polarised): 5.1 to 5.3 min each on 16 vCPUs (AMD EPYC).", "r²SCAN finite-difference Γ-point phonons with their ground state (20 atoms, 36 k-points, spin-polarised): 10 min on 16 vCPUs (AMD EPYC).", "Together these used 7.4 vCPU-hours."]}}